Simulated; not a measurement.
{"formula": "Sr3Rh2Sn7", "space_group": "Cmmm", "property": "orbital make-up of the electronic states", "method": {"name": "r²SCAN, with Löwdin's projections of the states", "program": "our DFT code", "known_error": "In our tests on 61 crystals, our DFT code and VASP agreed within 0.05 eV on a centre and 1 point on a share nine times in ten, but another choice of orbitals often changes a share by 10 to 60% of itself, and typically moves a centre by 0.1 eV, or by 0.3 for an early metal's d and 0.7 for a metal's p."}, "notes": ["Our DFT code projects the states on free atoms' orbitals, made orthogonal by Löwdin's method, and our own script averages over energy, so counts and shares are approximate.", "A shell's centre is the mean energy of the middle 80% of its filled states, over all its element's atoms, and its marks are the means around their 10% and 90% points. Its count includes its share of the bonds, so a formally empty shell has one too.", "Energies are from the Fermi level, and states are counted down to −12 eV, or −17 for Sn 5s and Sn 5p. A shell may have gaps between its marks, so its centre is a mean and needn't be a level. Weight in a distant band can pull a mark far out, and the centre too.", "Densities of states are of both spins, and are converged to about 5%, except beside narrow peaks and in dips. Those at the Fermi level are averaged over about 0.1 eV, so beside a steep edge they take in its tail.", "The rest of the states lies in shells that aren't named, such as most elements' outer s, or in no orbital, as between the atoms. Most metals' empty p shells aren't projected on, so their neighbours' counts and shares take in part of that weight.", "The empty d shell of Sr is projected on for the shares, and not for the counts.", "The d shell of Sr is wide enough to take in part of the neighbours' states, so its weight at the Fermi level can be too high.", "These states are calculated without spin–orbit coupling, which would split Sn 5p."], "structure": {"cell": {"a": 4.705, "b": 28.303, "c": 4.79}, "sites": [["Sr", "2a", 0, 0, 0], ["Sr", "4j", 0, 0.3179, 0.5], ["Rh", "4i", 0, 0.1274, 0], ["Sn", "2c", 0.5, 0, 0.5], ["Sn", "4i", 0, 0.2192, 0], ["Sn", "4i", 0, 0.4138, 0], ["Sn", "4j", 0, 0.0872, 0.5]], "relaxed_in": "r²SCAN", "starting_structure": "a calculated one from the Alexandria database"}, "values": {"filled_shells": {"Rh 4d": {"electrons_per_atom": 8.6, "centre_eV": -2.5, "lower_mark_eV": -4.0, "upper_mark_eV": -1.0}, "Sn 5s": {"electrons_per_atom": 1.6, "centre_eV": -7.28, "lower_mark_eV": -9.3, "upper_mark_eV": -3.1}, "Sn 5p": {"electrons_per_atom": 2.9, "centre_eV": -2.53, "lower_mark_eV": -6.1, "upper_mark_eV": -0.5}}, "states_at_the_fermi_level_per_eV_per_atom": 0.51, "mean_states_per_eV_per_atom_in_ranges_from_the_fermi_level": {"−1.5 to 0 eV": 0.61, "−0.3 to 0 eV": 0.56, "0 to 0.3 eV": 0.51, "0 to 1.5 eV": 0.38}, "shares_at_the_fermi_level_percent": {"Sn 5p": 50, "Rh 4d": 19, "Sr 4d": 18, "Sn 5s": 9, "the rest": 4}, "states_at_the_fermi_level_per_eV_per_atom_of_its_element": {"Sr 4d": 0.37, "Rh 4d": 0.6, "Sn 5s": 0.075, "Sn 5p": 0.44}}, "ground_state": {"method": "r²SCAN", "program": "our DFT code", "energy_above_hull_meV_per_atom": 39, "magnetic_order": "none"}, "notes_on_the_results": {"notes": ["Within 1.5 eV of the Fermi level the density of states, per eV and atom and averaged over about 0.1 eV, is highest (0.81) at −1.30 eV. Within 1.5 eV of the Fermi level it is lowest (0.23) at +1.15 eV."]}, "run_times": {"this_property": ["Our DFT code, r²SCAN single point with density of states, 2 runs (12 atoms, 8×8×8 k-mesh, 14×14×14 k-mesh for the density of states): 91 s to 1.8 min each on 16 vCPUs (AMD EPYC).", "Of these, the runs added for the analysis of the shells (methods run: r²SCAN) used 24 vCPU-minutes.", "Of these, the runs added for the analysis of the Fermi level (methods run: r²SCAN) used 29 vCPU-minutes.", "A calculation may also rest on runs that weren't added for it."]}}